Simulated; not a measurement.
{"formula": "CaFeO3", "space_group": "P2_1/c", "property": "surface energy and work function", "of": {"face": "(0 1 0)", "termination": "2 O, with Ca at 0.94 Å beneath it as cut"}, "method": {"name": "r²SCAN on a slab", "program": "dft", "known_error": "In our r²SCAN tests on four faces of Fe and Ni, work functions were 0.25 to 1.0 eV too low, and Fe's mean surface energy matched measurement; other magnets' are untested."}, "notes": ["The slab was started in the crystal's magnetic order, and no other was tried at the face.", "The surface stress is rough: in our test on one face of a metal, it went from 0.8 to 1.9 N/m with the mesh and the thickness.", "The moments are sizes, for each element's outermost atoms, however deep those lie. Each is within a sphere whose radius is about 0.4 of its atom's shortest bond, so a change in that bond at the face changes the value by that alone.", "The cut breaks 20.2 Ca–O (2.43 to 2.96 Å) and 10.1 Fe–O (1.88 to 1.94 Å) bonds per nm², for the two new faces together.", "The slab's atoms weren't shaken in DFT, so any distortion that orders the orbitals at the face may have been missed. In our tests with a U on six faces whose ions have a choice of orbitals, shaking lowered two surface energies, by 12 and 23%.", "The slab is bare and stoichiometric. A learned potential (PET-OMat) chose its cut and starting positions, from which r²SCAN relaxed it. A reconstruction may have been missed, and no other thickness was tried.", "The remaining notes are on the crystal's structure and ground state.", "The measured crystal that matches it was made under high pressure, and may be only metastable at normal pressure.", "Without a U, r²SCAN can turn an insulating oxide or halide with moments into a metal.", "r²SCAN can give a metal moments that are too large, or that the real one lacks, and can choose the wrong order."], "caution": "Some of these results are doubtful; see the notes after them.", "values": {"surface_energy_J_per_m2": 0.99, "work_function_eV": 5.8, "tensile_surface_stress_averaged_over_directions_N_per_m": 1.2, "outer_atoms_move_out_from_slab_middle_A": {"O": -0.18}, "moment_within_spheres_of_topmost_atoms_μB": {"Fe": 2.79}, "their_moment_within_spheres_in_the_crystal_μB": {"Fe": {"least": 2.84, "greatest": 3.45}}}, "structure": {"cell": {"a": 5.291, "b": 5.331, "c": 9.162, "beta": 125.28}, "sites": [["Ca", "4e", 0.2427, 0.0374, 0.75], ["Fe", "2a", 0, 0, 0], ["Fe", "2d", 0.5, 0, 0.5], ["O", "4e", 0.1761, 0.2179, 0.4652], ["O", "4e", 0.2471, 0.7116, 0.4654], ["O", "4e", 0.3121, 0.0117, 0.2451]], "relaxed_in": "r²SCAN", "starting_structure": "a calculated one from the Materials Project", "slab": {"atoms": 80, "thickness_A": 10.7, "surface_cell": {"a": 5.29, "b": 14.96, "gamma": 90.0}}}, "ground_state": {"method": "r²SCAN", "program": "dft", "energy_above_hull_meV_per_atom": 0, "magnetic_order": "antiferromagnetic", "kind_of_order_is_decided_in_this_method": false}, "notes_on_the_results": {"notes": ["The slab has a gap of 0.14 eV, at whose middle the Fermi level is taken.", "In r²SCAN+U (U = 2.5 eV on Fe) the crystal is a metal. Here it's relaxed and cut without the U, which our slabs keep only for closed shells, or for magnets with a clear gap. The slab's d or f electrons may still have settled in other orbitals than the crystal's, which isn't checked directly.", "The remaining notes are on the crystal's structure and ground state.", "The crystal's structure is within 0.1 Å of space group Pnma.", "Learned potentials relaxed some other structures of this formula and put them higher, and DFT didn't calculate them, so one may still be lower.", "The magnetic order is undecided, since the lowest states are too close to rank with confidence.", "A non-collinear magnetic order, of which none was calculated, is likely to be lower.", "In its magnetic order, a distortion shifts atoms by up to 0.02 Å, which is averaged out in the structure that is given."]}, "run_times": {"this_property": ["The learned potential PET-OMat, first guess at the structure, which DFT may not use (40 atoms): 10 s on 4 vCPUs (AMD EPYC).", "The learned potential PET-OMat, screening and relaxations of candidate slabs, 4 runs: from 86 s (at most 96 atoms, 1 face) to 4.5 min (at most 159 atoms, 4 faces) on 16 vCPUs, summing to 11 min.", "r²SCAN relaxation in a fixed cell, 4 runs (80 atoms, spin-polarised, cell with vacuum): from 3.7 min (21 k-points, 8 steps) to 8.2 min (28 k-points, 7 steps) on 16 vCPUs (AMD EPYC), summing to 20 min.", "r²SCAN single point, 7 runs (spin-polarised): from 4.0 min (80 atoms, 44 k-points, cell with vacuum) to 8.8 min (80 atoms, 66 k-points, cell with vacuum) on 16 vCPUs (AMD EPYC), summing to 42 min.", "r²SCAN single point with band energies, 2 runs (80 atoms, 44 k-points, spin-polarised, cell with vacuum): 6.4 min (bands at 18 k-points) and 8.0 min (bands at 22 k-points) on 16 vCPUs (AMD EPYC).", "Together these used 23 vCPU-hours.", "These runs were for 4 cuts of its faces together."]}}